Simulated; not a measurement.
{"series": "Defects between the atoms in MgO, at a charge of −1, as scatterers of heat", "what_changes": "the guest", "about": "These values are gathered from the members' own records, and the series may have further members that aren't given here. A pair of members is compared in the methods that have both. The methods disagree on it if two put it in opposite orders, each by more than any stated margin, and it's otherwise too close to tell if one is within that margin. Signs are counted likewise. A percentage is null where the mean size is within the margin. Agreement between methods doesn't show that they're right.", "quantities": [{"quantity": "the thermal resistivity that 1e20 defects per cm³ add at 300 K, in m K/kW", "methods_and_checks": ["Each value is from VASP's force constants in that method, our T-matrix for one defect, and phono3py's Boltzmann equation, with our own sum over the three lowest branches. HSE06 and PBEsol take part of their force constants from r²SCAN, so the three aren't independent. Scattering by free carriers is left out, and for dopants that give them the measured added resistivity is typically four times r²SCAN's. For other impurities r²SCAN's is typically off by a factor of 1.6, either way. Both missed our pass mark of 1.5. Defects nearly always lower the conductivity, so the tally of signs says little here."], "members": [{"member": "H", "r²SCAN": 7.04, "HSE06": 6.98, "PBEsol": 7.02}, {"member": "N", "note": "It's rough in r²SCAN and PBEsol, for a reason that its own record gives.", "r²SCAN": 10.9, "HSE06": 7.95, "PBEsol": 12.1}, {"member": "F", "r²SCAN": 12.7, "HSE06": 13.2, "PBEsol": 12.7}, {"member": "P", "r²SCAN": 15.8, "HSE06": 15.4, "PBEsol": 15.9}, {"member": "As", "r²SCAN": 19.1, "HSE06": 19.2, "PBEsol": 19.6}], "agreement": {"all methods": {"on_each_member's_sign": {"agree": 5, "disagree": 0}, "on_each_pair's_order": {"agree": 10, "disagree": 0}}, "HSE06 against r²SCAN": {"on_each_member's_sign": {"agree": 5, "disagree": 0}, "on_each_pair's_order": {"agree": 10, "disagree": 0}, "mean_difference": -0.562, "mean_absolute_difference_as_percent_of_the_mean_size": 6.1, "mean_absolute_difference_in_changes_between_members_as_percent_of_their_mean_size": 25.5}, "PBEsol against r²SCAN": {"on_each_member's_sign": {"agree": 5, "disagree": 0}, "on_each_pair's_order": {"agree": 10, "disagree": 0}, "mean_difference": 0.356, "mean_absolute_difference_as_percent_of_the_mean_size": 2.8, "mean_absolute_difference_in_changes_between_members_as_percent_of_their_mean_size": 10.1}}}, {"quantity": "the fall in the conductivity, as a mean over directions, at 300 K with 1e20 defects per cm³, in per cent", "methods_and_checks": ["Each value is from VASP's force constants in that method, our T-matrix for one defect, and phono3py's Boltzmann equation, with our own sum over the three lowest branches. HSE06 and PBEsol take part of their force constants from r²SCAN, so the three aren't independent. Scattering by free carriers is left out, and for dopants that give them the measured added resistivity is typically four times r²SCAN's. For other impurities r²SCAN's is typically off by a factor of 1.6, either way. Both missed our pass mark of 1.5. Defects nearly always lower the conductivity, so the tally of signs says little here."], "members": [{"member": "H", "r²SCAN": 26.2, "HSE06": 26.3, "PBEsol": 26.2}, {"member": "N", "note": "It's rough in r²SCAN and PBEsol, for a reason that its own record gives.", "r²SCAN": 35.5, "HSE06": 28.9, "PBEsol": 38.0}, {"member": "F", "r²SCAN": 38.9, "HSE06": 40.4, "PBEsol": 39.1}, {"member": "P", "r²SCAN": 44.3, "HSE06": 44.0, "PBEsol": 44.6}, {"member": "As", "r²SCAN": 49.0, "HSE06": 49.5, "PBEsol": 49.8}], "agreement": {"margin": 1.0, "all methods": {"on_each_member's_sign": {"agree": 5, "disagree": 0}, "on_each_pair's_order": {"agree": 10, "disagree": 0}}, "HSE06 against r²SCAN": {"on_each_member's_sign": {"agree": 5, "disagree": 0}, "on_each_pair's_order": {"agree": 10, "disagree": 0}, "mean_difference": -0.96, "mean_absolute_difference_as_percent_of_the_mean_size": 4.6, "mean_absolute_difference_in_changes_between_members_as_percent_of_their_mean_size": 31.3}, "PBEsol against r²SCAN": {"on_each_member's_sign": {"agree": 5, "disagree": 0}, "on_each_pair's_order": {"agree": 10, "disagree": 0}, "mean_difference": 0.76, "mean_absolute_difference_as_percent_of_the_mean_size": 2.0, "mean_absolute_difference_in_changes_between_members_as_percent_of_their_mean_size": 10.3}}}]}